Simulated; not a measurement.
{"formula": "MnCrVSe4", "space_group": "Cm", "property": "Bader charges", "method": {"name": "r²SCAN, with Bader's analysis of the density", "program": "our DFT code", "known_error": "In our tests on over 100 crystals, our DFT code's and VASP's mean charges of an element differed by 0.01 e in the median, and by about 0.3 e at most, in perchlorates, where our DFT code's match a calculation with all the electrons."}, "notes": ["Sites are numbered by element in the order of the structure's list, and are given only where an element's atoms differ by 0.05 e or more.", "A Bader charge is not an oxidation state: in a salt it's usually smaller, and in an alloy it also counts how the atoms share the space.", "Our own script averages the atoms' charges, and gives any maximum of the density on a bond between two like atoms of a non-metal or metalloid to those atoms.", "Electrons between the atoms, as in an electride, count as an atom's unless the density has a maximum there.", "The remaining notes are on the crystal's structure and ground state.", "Without a U, r²SCAN can turn an insulating sulfide or selenide with moments into a metal, as r²SCAN did GaV₄S₈ in our tests, though most such metals had no gap in HSE06 either.", "r²SCAN can give a metal moments that are too large, or that the real one lacks, and can choose the wrong order."], "caution": "The crystal's structure or ground state is in some doubt; see the notes after the results.", "values": {"mean_charges_e": {"Mn": 1.18, "Cr": 1.22, "V": 1.34, "Se": -0.94}, "charges_of_unlike_sites_e": {"Se1": -0.9, "Se2": -0.89, "Se3": -0.97, "Se4": -0.98}, "mean_basin_volumes_Å3": {"Mn": 11.6, "Cr": 11.2, "V": 11.1, "Se": 27.0}}, "structure": {"cell": {"a": 13.239, "b": 3.697, "c": 6.495, "beta": 116.86}, "sites": [["Mn", "2a", 0, 0, 0], ["Cr", "2a", 0.2678, 0, 0.2913], ["V", "2a", 0.5401, 0, 0.588], ["Se", "2a", 0.1522, 0, 0.8429], ["Se", "2a", 0.3859, 0, 0.7244], ["Se", "2a", 0.6349, 0, 0.3112], ["Se", "2a", 0.9021, 0, 0.274]], "relaxed_in": "r²SCAN", "starting_structure": "a calculated one from the Open Quantum Materials Database"}, "ground_state": {"method": "r²SCAN", "program": "our DFT code", "energy_above_hull_meV_per_atom": 61, "magnetic_order": "ferromagnetic"}, "notes_on_the_results": {"notes": ["The remaining notes are on the crystal's structure and ground state.", "The crystal's relaxation moved far from the starting structure."]}, "run_times": {"this_property": ["Our DFT code, r²SCAN single point with Bader charges (7 atoms, 768 k-points, spin-polarised): 70 s on 16 vCPUs (AMD EPYC)."]}}